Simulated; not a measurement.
{"series": "Pt on Sc's site in different crystals", "what_changes": "the host, in order of its band gap", "about": "These values are gathered from the members' own records, and the series may have further members that aren't given here. A pair of members is compared in the methods that have both. The methods disagree on it if two put it in opposite orders, each by more than any stated margin, and it's otherwise too close to tell if one is within that margin. Signs are counted likewise. A percentage is null where the mean size is within the margin. Agreement between methods doesn't show that they're right.", "quantities": [{"quantity": "the donor level, at which it stops being positive, in eV below the conduction-band bottom", "methods_and_checks": ["Each member is one guest atom in a supercell at one k-point, corrected for the cell's size, and usually by a larger cell in r²SCAN, which in narrow gaps has four. With VASP its structures were searched for in PBEsol and relaxed in r²SCAN, with rVV10 where that is named. The hybrids HSE06 and DD-RSH-CAM, in our DFT code, start mainly from those and from each other's, and r²SCAN's levels are set against HSE06's band edges, so the three aren't independent. Spin–orbit coupling is left out. Where an element has several sites, members may be on different ones. A value that isn't settled is left out, and the members' own records have further doubts. On 104 measured levels r²SCAN was 14% of the gap off on average, which passed our mark. It missed on 3d metals on a site and in Ge. On 105 measured levels HSE06 was 13% of the gap off on average, which passed our mark. It missed on 3d metals on a site, on interstitials and in Ge. On 98 measured levels DD-RSH-CAM was 16% of the gap off on average, which passed our mark. It missed on 3d metals on a site, on interstitials, in Ge, on single acceptors, on interstitial hydrogen and on 3d metals. The tests of the method as it's run here weren't blind: the calculation, and our rules for which values count, were refined after results on those cases had been seen, though nothing was fitted to them. In earlier blind tests against measurement, all three passed our mark on hydrogen and missed it on single donors, and r²SCAN passed it on 3d metals and missed it on single acceptors. A level in the gap is never negative, so the tally of signs says nothing here."], "members": [{"member": "Sc2O3 (Ia-3)", "r²SCAN": 2.99, "HSE06": 3.0, "DD-RSH-CAM": 3.97}, {"member": "ScAl7N8 (Cm)", "r²SCAN": 3.35, "HSE06": 3.51, "DD-RSH-CAM": 3.83}], "agreement": {"margin": 0.05, "all methods": {"on_each_member's_sign": {"agree": 2, "disagree": 0}, "on_each_pair's_order": {"agree": 0, "disagree": 1}}, "HSE06 against r²SCAN": {"on_each_member's_sign": {"agree": 2, "disagree": 0}, "on_each_pair's_order": {"agree": 1, "disagree": 0}, "mean_difference": 0.085, "mean_absolute_difference_as_percent_of_the_mean_size": 2.7, "mean_absolute_difference_in_changes_between_members_as_percent_of_their_mean_size": 41.7}, "DD-RSH-CAM against r²SCAN": {"on_each_member's_sign": {"agree": 2, "disagree": 0}, "on_each_pair's_order": {"agree": 0, "disagree": 1}, "mean_difference": 0.73, "mean_absolute_difference_as_percent_of_the_mean_size": 23.0, "mean_absolute_difference_in_changes_between_members_as_percent_of_their_mean_size": 138.9}}}, {"quantity": "the acceptor level, at which it turns negative, in eV above the valence-band top", "methods_and_checks": ["Each member is one guest atom in a supercell at one k-point, corrected for the cell's size, and usually by a larger cell in r²SCAN, which in narrow gaps has four. With VASP its structures were searched for in PBEsol and relaxed in r²SCAN, with rVV10 where that is named. The hybrids HSE06 and DD-RSH-CAM, in our DFT code, start mainly from those and from each other's, and r²SCAN's levels are set against HSE06's band edges, so the three aren't independent. Spin–orbit coupling is left out. Where an element has several sites, members may be on different ones. A value that isn't settled is left out, and the members' own records have further doubts. On 104 measured levels r²SCAN was 14% of the gap off on average, which passed our mark. It missed on 3d metals on a site and in Ge. On 105 measured levels HSE06 was 13% of the gap off on average, which passed our mark. It missed on 3d metals on a site, on interstitials and in Ge. On 98 measured levels DD-RSH-CAM was 16% of the gap off on average, which passed our mark. It missed on 3d metals on a site, on interstitials, in Ge, on single acceptors, on interstitial hydrogen and on 3d metals. The tests of the method as it's run here weren't blind: the calculation, and our rules for which values count, were refined after results on those cases had been seen, though nothing was fitted to them. In earlier blind tests against measurement, all three passed our mark on hydrogen and missed it on single donors, and r²SCAN passed it on 3d metals and missed it on single acceptors. A level in the gap is never negative, so the tally of signs says nothing here."], "members": [{"member": "Sc2O3 (Ia-3)", "r²SCAN": 2.93, "HSE06": 2.86, "DD-RSH-CAM": 3.65}, {"member": "ScAl7N8 (Cm)", "r²SCAN": 3.12, "HSE06": 2.99, "DD-RSH-CAM": 3.57}], "agreement": {"margin": 0.05, "all methods": {"on_each_member's_sign": {"agree": 2, "disagree": 0}, "on_each_pair's_order": {"agree": 0, "disagree": 1}}, "HSE06 against r²SCAN": {"on_each_member's_sign": {"agree": 2, "disagree": 0}, "on_each_pair's_order": {"agree": 1, "disagree": 0}, "mean_difference": -0.1, "mean_absolute_difference_as_percent_of_the_mean_size": 3.3, "mean_absolute_difference_in_changes_between_members_as_percent_of_their_mean_size": 31.6}, "DD-RSH-CAM against r²SCAN": {"on_each_member's_sign": {"agree": 2, "disagree": 0}, "on_each_pair's_order": {"agree": 0, "disagree": 1}, "mean_difference": 0.585, "mean_absolute_difference_as_percent_of_the_mean_size": 19.3, "mean_absolute_difference_in_changes_between_members_as_percent_of_their_mean_size": 142.1}}}, {"quantity": "formation energy from the elements at 0 K, with the Fermi level in mid-gap, in eV", "methods_and_checks": ["The guest comes from its element at 0 K, and any atom that it replaces returns to its own, so no compound limits their chemical potentials. The Fermi level is in the middle of HSE06's gap, and each method has its own lowest charge there. The elements have r²SCAN's structures and magnetic orders in each method, but for weak moments and moves worth under 0.05 eV, and any change that r²SCAN found in a larger supercell is added in each. Unless it's noted otherwise, the r²SCAN and rev-vdW-DF2 values are VASP's, shifted by our DFT code's difference from it on single points in r²SCAN. The HSE06 value comes from the same code and supercells as its levels, with no dispersion forces. The rev-vdW-DF2 value comes from single points in VASP on r²SCAN's structures and spins, at each charge within 0.5 eV of the lowest in r²SCAN. HSE06's and rev-vdW-DF2's formation energies haven't been checked against measurements."], "members": [{"member": "Sc2O3 (Ia-3)", "note": "The charge in mid-gap is 0 in r²SCAN, 0 in HSE06, −1 in rev-vdW-DF2. HSE06's value rests on elemental Pt and Sc, and a hybrid is poorly suited to a metal with partly filled d bands.", "r²SCAN": 9.59, "HSE06": 9.48, "rev-vdW-DF2": 9.35}, {"member": "ScAl7N8 (Cm)", "note": "HSE06's value rests on elemental Pt and Sc, and a hybrid is poorly suited to a metal with partly filled d bands.", "r²SCAN": 7.61, "HSE06": 7.58, "rev-vdW-DF2": 7.53}], "agreement": {"margin": 0.1, "all methods": {"on_each_member's_sign": {"agree": 2, "disagree": 0}, "on_each_pair's_order": {"agree": 1, "disagree": 0}}, "HSE06 against r²SCAN": {"on_each_member's_sign": {"agree": 2, "disagree": 0}, "on_each_pair's_order": {"agree": 1, "disagree": 0}, "mean_difference": -0.07, "mean_absolute_difference_as_percent_of_the_mean_size": 0.8, "mean_absolute_difference_in_changes_between_members_as_percent_of_their_mean_size": 4.0}, "rev-vdW-DF2 against r²SCAN": {"on_each_member's_sign": {"agree": 2, "disagree": 0}, "on_each_pair's_order": {"agree": 1, "disagree": 0}, "mean_difference": -0.16, "mean_absolute_difference_as_percent_of_the_mean_size": 1.9, "mean_absolute_difference_in_changes_between_members_as_percent_of_their_mean_size": 8.1}}}]}